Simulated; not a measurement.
{"formula": "Ge2SeS", "space_group": "Pmc2_1", "property": "point defect", "of": {"defect": "Se on S's site"}, "method": {"name": "r²SCAN+rVV10 supercell at one k-point, searched from several starting structures in PBEsol, corrected for its size, and set against HSE06's band edges", "program": "VASP 6.6.1, with our DFT code for the band edges and the permittivity, and pydefect 0.10.1 for the correction", "known_error": "This sort of defect wasn't checked systematically, but donors' levels deeper than 0.1 eV were 0.4 eV from measured ones on average, and anion vacancies' 0.6 eV; formation energies were 0.5 eV off for Schottky and Frenkel pairs, nearly all in halides, and a like calculation of neutral oxygen vacancies was 0.8 eV off."}, "notes": ["Charges from +2 to −2 were calculated, in a supercell of 48 atoms whose images lie 9.7 Å apart. There, at one mean-value k-point, away from Γ, VASP relaxed 13 defect structures with PBEsol, and then, with r²SCAN+rVV10, the best at each charge that the defect held. A relaxation stops, often at its first step in the second functional, once it is predicted to gain under 4 meV more in the first or 8 meV in the second, and that gain is counted. One that runs out of steps may have up to 50 meV left. The size correction (after Kumagai and Oba) uses a static permittivity of 17 to 22 by axis.", "An electron that might trap itself beside it wasn't sought. Only the nearest neighbours are listed, so longer bonds may be left out.", "The remaining notes are on the crystal's structure and ground state.", "The gap in r²SCAN+rVV10 is typically 20 to 30% too narrow, by our tests."], "caution": "Some of these results are doubtful; see the notes after them.", "values": {"host_band_gap_eV": 1.55, "stable_charges": [0], "transition_levels": [], "formation_energy_with_fermi_level_at_valence_band_top_eV": {"0": 0.07}, "formation_energy_with_fermi_level_in_mid_gap_eV": 0.07, "growth_for_these_energies": {"favours_the_defect": "most", "chemical_potentials_from_elements_at_0_K_eV": {"Se": -0.48, "S": -0.6}, "in_equilibrium_with": ["the phases into which the crystal would decompose, in its place", "solid GeSe from Alexandria"]}}, "structure": {"cell": {"a": 3.703, "b": 4.499, "c": 10.748}, "sites": [["Ge", "2a", 0, 0.1086, 0], ["Ge", "2b", 0.5, 0.3558, 0.2485], ["Se", "2a", 0, 0.2617, 0.7685], ["S", "2b", 0.5, 0.2392, 0.4682]], "relaxed_in": "r²SCAN+rVV10", "starting_structure": "a calculated one from the Materials Project"}, "ground_state": {"method": "r²SCAN+rVV10", "program": "our DFT code", "energy_above_hull_meV_per_atom": 31, "magnetic_order": "none"}, "notes_on_the_results": {"notes": ["Aligned by the mean electrostatic potential, HSE06's valence-band top lies 0.11 eV below r²SCAN+rVV10's, and its conduction-band bottom 0.21 eV above r²SCAN+rVV10's, whose gap is 1.24 eV with the supercell's settings. Unless it is said below, a deep level stays put while those edges move, so its depth changes by that edge's shift.", "The defect is neutral at every Fermi level, with no level in the gap.", "At a charge of 0, it has 3 Ge at 2.54 to 2.57 Å, where S had 3 Ge at 2.42 to 2.45 Å.", "These energies put the crystal 31 meV per atom above its competing phases of other formulas, so it is taken as level with them, which narrows the chemical potentials' range or fixes them."]}, "run_times": {"this_property": ["Our DFT code, r²SCAN single point, 2 runs (8 atoms): 10 s (60 k-points) and 10 s (210 k-points) on 4 vCPUs (Intel Xeon 6975P-C).", "Our DFT code, r²SCAN single point with band energies, 5 runs (8 atoms): from 6 s (60 k-points, bands at 10 k-points) to 17 s (60 k-points, bands at 84 k-points) on 4 vCPUs, summing to 50 s.", "Our DFT code, HSE06 single point with band energies (8 atoms, 96 k-points, bands at 4 k-points): 69 s on 16 vCPUs (AMD EPYC).", "Our DFT code, r²SCAN DFPT Γ-point phonons, permittivity and Born charges with their ground state (8 atoms, 120 k-points, 360-point k-mesh for the density and further k-points of its own for the field's response): 1.8 min on 16 vCPUs (AMD EPYC).", "pydefect, finite-size charge corrections, 12 runs: 2 s each on 4 vCPUs (AMD EPYC), summing to 24 s.", "Its runs, timed or not, include those on the perfect crystal, and any on an element, but not those behind its hull of competing phases."]}}